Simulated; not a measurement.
{"formula": "Li3Y2ScTe6", "space_group": "C2/m", "property": "relaxed structure and formation energy", "method": {"name": "r²SCAN+rVV10", "program": "dft"}, "notes": ["A learned potential took the relaxation's first steps, and DFT finished it. No distortion of lower symmetry was looked for, except any that an order of spins or orbitals brings, so the crystal may be unstable against one.", "The values with spin–orbit coupling rest on a further run, with no atom moved. All the others leave it out.", "The hull is built from a list of measured and predicted phases of these elements, in the same method. Most of those were relaxed by a learned potential and then loosely by DFT, which in a few left the potential's cell as it was.", "In our tests the cohesive energies of 22 transition metals missed by 0.4 eV per atom on average, and a compound carries its elements' errors in proportion.", "A label such as Li1 counts that element's sites, in the structure's order.", "The formation energy is relative to bcc Li, hcp Y (ferromagnetic in r²SCAN+rVV10, unlike the real metal; the moments lower that metal by about 40 meV per Y atom), hcp Sc (ferromagnetic in r²SCAN+rVV10, unlike the real metal; the moments lower that metal by about 40 meV per Sc atom) and trigonal Te.", "Our list of phases has no other structure of this formula, so none was compared.", "Without spin–orbit coupling, a narrow gap in r²SCAN+rVV10 of a compound of Sb, Te, Hg or Tl can be too wide as well as too narrow.", "With spin–orbit coupling a gap in r²SCAN+rVV10 is usually too narrow, so it needn't be nearer the real one than the gap without."], "values": {"formation_energy_eV_per_atom": -1.476, "energy_above_hull_meV_per_atom": 10, "cohesive_energy_eV_per_atom": 4.21, "band_gap_eV": 1.11, "gap_is_direct": false, "least_direct_gap_eV": 1.72, "density_g_per_cm3": 5.07, "volume_Å3_per_atom": 27.55, "magnetic_order": "none", "formation_energy_with_spin_orbit_eV_per_atom": -1.468, "band_gap_with_spin_orbit_eV": 0.82, "least_direct_gap_with_spin_orbit_eV": 1.59, "dimensions_of_bonding": 3, "is_polar": false, "nearest_neighbours_Å": {"Sc–Te": 2.95, "Li–Te": 2.98, "Y–Te": 3.06}, "neighbours": {"Li1": "6 Te (4 at 2.98 and 2 at 3.09 Å) [LiTe₆ octahedron]", "Li2": "6 Te (2 at 2.98, 2 at 3.00 and 2 at 3.07 Å) [LiTe₆ octahedron]", "Y": "6 Te at 3.06 Å [YTe₆ octahedron]", "Sc": "6 Te (2 at 2.95 and 4 at 2.96 Å) [ScTe₆ octahedron]", "Te1": "1 Sc at 2.95 Å, 3 Li (2 at 3.00 and 1 at 3.09 Å) and 2 Y at 3.06 Å", "Te2": "1 Sc at 2.96 Å, 3 Li (2 at 2.98 and 1 at 3.07 Å) and 2 Y at 3.06 Å"}, "lowest_mixture_of_other_formulas": [{"formula": "LiYTe2", "space_group": "R-3m", "share_of_atoms": 0.667, "formation_energy_eV_per_atom": -1.532, "structure_is_by_analogy": true}, {"formula": "LiScTe2", "space_group": "P-3m1", "share_of_atoms": 0.333, "formation_energy_eV_per_atom": -1.395, "structure_is_from": "OQMD"}], "energy_above_that_mixture_meV_per_atom": 10}, "structure": {"cell": {"a": 7.392, "b": 12.804, "c": 7.407, "beta": 109.41}, "sites": [["Li", "2a", 0, 0, 0], ["Li", "4g", 0, 0.3319, 0], ["Y", "4h", 0, 0.1665, 0.5], ["Sc", "2d", 0, 0.5, 0.5], ["Te", "4i", 0.2618, 0, 0.7502], ["Te", "8j", 0.2448, 0.339, 0.7517]], "relaxed_in": "r²SCAN+rVV10", "before_relaxation": {"source": "a calculated one from the Alexandria database", "space_group": "C2/m", "cell": {"a": 7.421, "b": 12.858, "c": 7.456, "beta": 109.39}, "sites": [["Li", "2a", 0, 0, 0], ["Li", "4g", 0, 0.3306, 0], ["Y", "4h", 0, 0.1664, 0.5], ["Sc", "2d", 0, 0.5, 0.5], ["Te", "4i", 0.2626, 0, 0.7509], ["Te", "8j", 0.2448, 0.3391, 0.7521]]}}, "notes_on_the_results": {"notes": ["Through its 6 Te, each Li shares edges with 6 Li, 4 Y and 2 Sc, and corners with 4 Y and 2 Sc. Through its 6 Te, Y shares edges with 6 Li, 3 Y and 3 Sc, and corners with 6 Li. Through its 6 Te, Sc shares edges with 6 Li and 6 Y, and corners with 6 Li.", "No moments survive from a start with parallel spins.", "The band gap is indirect, from Γ to the zone-boundary point k = (0, 1, 0). The least direct gap lies at a point near k = (0, 0.67, 0). Here k is in the reciprocal axes of the conventional cell."], "on_the_method": {"known_error": "On compounds with a large volume per atom in our tests, it missed measured formation enthalpies by 0.06 eV per atom and volumes by 1.7% on average. Its competing phases and elements may have used any of our builds. Put on one zero, their energies agreed within 0.13 meV per atom in nine of ten, but about one magnetic run in fifty ended in another state."}}, "run_times": {"relaxation_and_ground_state": ["The learned potential PET-MAD, first guess at the structure, which DFT may not use (12 atoms): 12 s on 4 vCPUs (Intel Xeon).", "r²SCAN+rVV10 single point, 2 runs (12 atoms, 3×3×3 k-mesh): 9 s and 21 s (spin-polarised) on 4 vCPUs (Intel Xeon).", "r²SCAN+rVV10 single point (12 atoms, 5×5×5 k-mesh): 11 s on 16 vCPUs (Intel Xeon).", "r²SCAN+rVV10 relaxation (12 atoms, 3×3×3 k-mesh, 5 steps): 5 s on 16 vCPUs (AMD EPYC).", "r²SCAN+rVV10 single point with band energies (12 atoms, 3×3×3 k-mesh, bands at 77 k-points): 7 s on 16 vCPUs (AMD EPYC).", "r²SCAN+rVV10 single point with band energies (12 atoms, 3×3×3 k-mesh, bands at 28 k-points): 17 s on 4 vCPUs (Intel Xeon).", "r²SCAN+rVV10+SOC single point with band energies, 2 runs (12 atoms, 3×3×3 k-mesh): 7 s (bands at 12 k-points) and 13 s (with a search for the band edges over many further k-points) on 16 vCPUs.", "Together these used 15 vCPU-minutes."]}}